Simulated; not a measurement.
{"formula": "CdZnS2", "space_group": "P-4m2", "property": "point defect", "of": {"defect": "S vacancy"}, "method": {"name": "r²SCAN supercell at one k-point, searched from several starting structures in PBEsol, corrected for its size, and set against HSE06's band edges", "program": "VASP 6.6.1, with our DFT code for the band edges and the permittivity, and pydefect 0.10.1 for the correction", "known_error": "Seven anion vacancies' levels were 0.6 eV from measured ones on average; formation energies were 0.5 eV off for Schottky and Frenkel pairs, nearly all in halides, and a like calculation of neutral oxygen vacancies was 0.8 eV off."}, "notes": ["Charges from +2 to 0 were calculated, in a supercell of 48 atoms whose images lie 10.5 Å apart. There, at one k-point, VASP relaxed seven defect structures with PBEsol, and then, with r²SCAN, the best at each charge that the defect held. A relaxation stops, often at its first step in the second functional, once it is predicted to gain under 4 meV more in the first or 8 meV in the second, and that gain is counted. One that runs out of steps may have up to 50 meV left. The size correction (after Kumagai and Oba) uses a static permittivity of 8.8 to 9.1 by axis.", "The remaining notes are on the crystal's structure and ground state.", "The gap in r²SCAN is typically 20 to 30% too narrow, by our tests."], "caution": "Some of these results are doubtful; see the notes after them.", "values": {"host_band_gap_eV": 2.54, "stable_charges": [2, 0], "further_charges_may_be_stable": true, "transition_levels": [{"charges": "+2/0", "above_valence_band_eV": 1.19, "below_conduction_band_eV": 1.35}], "formation_energy_with_fermi_level_at_valence_band_top_eV": {"+2": -1.04, "+1": 0.4, "0": 1.35}, "formation_energy_with_fermi_level_in_mid_gap_eV": 1.35, "growth_for_these_energies": {"favours_the_defect": "most", "chemical_potentials_from_elements_at_0_K_eV": {"S": -1.62}, "in_equilibrium_with": ["the phases into which the crystal would decompose, in its place", "elemental Cd", "solid ZnS from the Materials Project"]}, "opposite_growth": {"chemical_potentials_from_elements_at_0_K_eV": {"S": 0.0}, "in_equilibrium_with": ["the phases into which the crystal would decompose, in its place", "elemental S"], "adds_to_formation_energy_eV": 1.62}, "capture_of_a_carrier": {"charge_before": 1, "captures": "hole", "zero_phonon_line_eV": 1.44, "relaxation_energy_eV": 1.35, "mean_phonon_energy_meV": 12, "huang_rhys_factor": 114.4, "classical_barrier_to_nonradiative_capture_eV": 0.0, "emission_peak_if_radiative_eV": null, "emission_width_at_300_K_eV": null}}, "structure": {"cell": {"a": 3.953, "c": 5.709}, "sites": [["Cd", "1a", 0, 0, 0], ["Zn", "1c", 0.5, 0.5, 0.5], ["S", "2g", 0, 0.5, 0.276]], "relaxed_in": "r²SCAN", "starting_structure": "a calculated one from the Materials Project"}, "ground_state": {"method": "r²SCAN", "program": "our DFT code", "energy_above_hull_meV_per_atom": 20, "magnetic_order": "none"}, "notes_on_the_results": {"notes": ["Aligned by the mean electrostatic potential, HSE06's valence-band top lies 0.42 eV below r²SCAN's, and its conduction-band bottom 0.20 eV above r²SCAN's, whose gap is 1.92 eV with the supercell's settings. Unless it is said below, a deep level stays put while those edges move, so its depth changes by that edge's shift.", "The level (+2/0) takes more than one electron at once (negative U), and there the charge +1 lies 0.25 eV higher.", "At a charge of +2, its 2 nearest Zn (at first 2.35 Å away) move about 0.65 Å outwards, and its 2 nearest Cd (at first 2.53 Å away) move about 0.55 Å outwards. At a charge of 0, its 2 nearest Zn (at first 2.35 Å away) move about 0.45 Å outwards, and its 2 nearest Cd (at first 2.53 Å away) move about 0.65 Å inwards.", "These energies put the crystal 20 meV per atom above its competing phases, which is within the functional's error, so the chemical potentials are those at which those phases coexist.", "At a charge of +1 the defect can capture a hole from the valence-band top, which frees 1.44 eV. The atoms then move, by 12.7 amu^½ Å in mass-weighted distance, and give 1.35 eV to phonons, so the emission peaks at 0.09 eV. Of that relaxation, 0.17 eV is the correction for the cell's size, mostly for the ions' polarisation beyond it. The motion and its forces are only those within the cell. By the forces that set off that motion, the phonons' mean energy is 12 meV, and so the Huang–Rhys factor is 114. That makes the band 0.30 eV wide at half its height in the cold, and 0.63 eV at 300 K. The two states' parabolas cross 0.00 eV up, which is the classical barrier to capture without light. Any error in HSE06's gap passes into these energies. This capture is at the level (+2/+1), 1.44 eV above the valence-band top and 1.10 eV below the conduction-band bottom. That isn't among the levels above, since the state at a charge of +1 misses being stable by 0.25 eV where it comes nearest. In that state, with one unpaired electron and 45% of the atoms' spin on two Cd, its 2 nearest Zn (at first 2.35 Å away) move about 0.6 Å outwards, and its 2 nearest Cd (at first 2.53 Å away) move about 0.25 Å inwards. Stiff modes rule the phonons' mean energy, so the Huang–Rhys factor is a lower bound. By these energies so much of what the capture frees goes to phonons that it would hardly give light, so its peak and width are only for information. In our tests in GaN, this method's emission peaks were 0.15 to 0.9 eV too low.", "No run was made at a negative charge, since the search stops where PBEsol shows no level of the defect's own for more electrons, so such a state isn't ruled out.", "With the Fermi level less than 0.52 eV above the valence-band top its energy is below zero, so it would form until it had pushed the Fermi level back.", "HSE06 often makes so wide a gap too narrow, by a few tenths of an eV or, in the widest, by over 2 eV, so levels may lie further from one edge or both than is given, and one just inside the true gap may be missed. The edges' error also passes into the formation energies of charged states, and of those with a shallow or localised carrier.", "The remaining notes are on the crystal's structure and ground state.", "Another structure of this formula, one built by analogy in space group I-42d, lies 12 meV per atom below the crystal."]}, "run_times": {"this_property": ["Our DFT code, r²SCAN single point (4 atoms, 96 k-points): 2 s on 4 vCPUs (Intel Xeon).", "Our DFT code, HSE06 single point (4 atoms, 108 k-points): 6 s on 16 vCPUs (Intel Xeon).", "Our DFT code, r²SCAN single point with band energies (4 atoms, 216 k-points, bands at 4 k-points): 4 s on 4 vCPUs (Intel Xeon).", "Our DFT code, r²SCAN DFPT Γ-point phonons, permittivity and Born charges with their ground state (4 atoms, 150 k-points, 600-point k-mesh for the field's response in a reduced basis): 1.7 min on 4 vCPUs (Intel Xeon).", "pydefect, finite-size charge corrections, 8 runs: 2 to 3 s each on 4 vCPUs (AMD EPYC), summing to 19 s.", "Its runs, timed or not, include those on the perfect crystal, and any on an element, but not those behind its hull of competing phases."]}}